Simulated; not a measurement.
{"material": "AlN with Fe on 25% of the cation sites, stress-free", "series": ["AlN with 12 X on cation sites, in a cell of 48 formula units, stress-free: the element X changes", "AlN with n Fe on cation sites, in a cell of 48 formula units, stress-free: the number n changes"], "method": "Plane-wave PAW DFT in our DFT code, with static nuclei, in a neutral periodic cell of 48 formula units, Al36Fe12N48. Structures were searched with the learned potential PET-MAD, which also proposed the steps, and relaxed on r²SCAN+rVV10's forces at the k-point (¼, ¼, ¼). Values in r²SCAN, PBEsol and LDA are each relaxed again in that functional, on its own lattice, and HSE06's are single points on the r²SCAN+rVV10 structures. Energies, gaps and charges are taken on four k-points that include Γ, after a search for lower electronic states, which also tries spin in the main method, and in the others if the gap is narrow. A gap is between the last filled and the first empty level there, a defect's included. The smooth cutoff is centred at 570 eV, or 510 eV in HSE06. The cell's size and c/a are free, and it keeps its hexagonal or cubic shape. The cations are in one fixed quasi-random arrangement. The moments of Fe start high and parallel, and there is no Hubbard U. The search for lower states seldom changes that order, though opposed moments can lie lower, and by unlike amounts in different structures. Coordinations are Hoppe's effective ones, with their weighted bond lengths. The layered structure is the wurtzite's own cell, relaxed with each column's mean buckling held at zero, so it needn't be a minimum. Rock salt and zinc blende have a quasi-random arrangement of their own. Two cells' levels are lined up by the mean electrostatic potential at their N atoms. There is no vibrational, surface or interface energy.", "known_errors": ["The checks against measurements give mean differences, for r²SCAN+rVV10 unless another method is named. Our marks were set beforehand. A value's is in brackets, and changes between compositions or stresses have to be within 50% of their size, with 80% going the right way.", "The lattice constant a, against AlScN and GaScN films: 0.8% off on 13 values (mark 1%); the changes are 31% off; 9 of 9 go the right way. This met our marks.", "The ratio c/a, against AlScN, AlBN, GaScN and ZnMgO films: 0.9% off on 20 values (mark 1.5%); the changes are 33% off; 12 of 12 go the right way. This met our marks.", "The HSE06 gap, against AlScN, AlBN, AlYN and ZnMgO films: 12% off on 13 values (mark 10%); the changes are 39% off; 7 of 8 go the right way. This missed our marks.", "The dopant's share past which rock salt is lower than wurtzite, against where it first appears in films: 33% off on 4 values (mark 25%). This missed our marks. It's 49% against 35 to 40% in AlScN, 37% against 58% in ZnMgO, and 19% against 30% in AlCrN.", "Other dopants weren't checked, nor the effects of vacancies or strain.", "VASP's r²SCAN+rVV10 differs by 1% on 7 energies (of 339 meV per formula unit on average).", "In undoped crystals, on 33 energies (of 350 meV per formula unit on average), the differences from the RPA are 3% for r²SCAN+rVV10, 5% for r²SCAN, 9% for PBEsol, 6% for LDA and 4% for HSE06.", "A doped cell's stress-free phases are searched twice, the second time harder. So a lower form may remain.", "Another quasi-random arrangement of the dopants changed 36 energies between phases by 5% on average, and 27 meV per formula unit at most."], "doubts": ["Some of these results are doubtful; see the notes after them."], "lowest_of_these": {"r²SCAN+rVV10": "wurtzite", "r²SCAN": "wurtzite", "HSE06": "wurtzite"}, "phases": {"wurtzite": {"search": "PET-MAD relaxed 51 starts, of which 51 kept this phase, and r²SCAN+rVV10 refined 2.", "r²SCAN+rVV10": {"a_A": 3.14, "c_A": 5.023, "c_over_a": 1.6, "mean_u": 0.3818, "least_and_most_buckling_of_a_column_A": [0.52, 0.63], "volume_per_cation_site_A3": 21.44, "by_element": {"Al": {"coordination": 4.0, "bond_A": 1.891, "bader_charge_e": 2.5}, "Fe": {"coordination": 4.0, "bond_A": 1.968, "bader_charge_e": 1.54}, "N": {"coordination": 4.0, "bond_A": 1.908, "bader_charge_e": -2.26}}, "moment_muB": 60.0}, "r²SCAN": {"a_A": 3.144, "c_A": 5.031}, "gap_eV": {"r²SCAN+rVV10": 0.59, "r²SCAN": 0.6, "HSE06": 2.04}}, "layered hexagonal (held flat)": {"r²SCAN+rVV10": {"a_A": 3.334, "c_A": 4.158, "c_over_a": 1.247, "mean_u": 0.5, "least_and_most_buckling_of_a_column_A": [0.0, 0.0], "volume_per_cation_site_A3": 20.02, "by_element": {"Al": {"coordination": 4.7, "bond_A": 1.95, "bader_charge_e": 2.53}, "Fe": {"coordination": 4.8, "bond_A": 2.023, "bader_charge_e": 1.52}, "N": {"coordination": 4.7, "bond_A": 1.966, "bader_charge_e": -2.27}}, "moment_muB": 55.0}, "r²SCAN": {"a_A": 3.339, "c_A": 4.165}, "gap_eV": {"r²SCAN+rVV10": 0.0, "r²SCAN": 0.0, "HSE06": 0.48}, "last_filled_and_first_empty_levels'_shifts_from_the_wurtzite_phase_eV": {"HSE06": [1.16, -0.4]}}, "rock salt": {"search": "PET-MAD relaxed 51 starts, of which 51 kept this phase, and r²SCAN+rVV10 refined 2.", "r²SCAN+rVV10": {"a_A": 4.083, "volume_per_cation_site_A3": 17.01, "by_element": {"Al": {"coordination": 6.0, "bond_A": 2.025, "bader_charge_e": 2.54}, "Fe": {"coordination": 5.9, "bond_A": 2.083, "bader_charge_e": 1.49}, "N": {"coordination": 5.9, "bond_A": 2.038, "bader_charge_e": -2.28}}, "moment_muB": 44.0}, "r²SCAN": {"a_A": 4.088}, "gap_eV": {"r²SCAN+rVV10": 0.0, "r²SCAN": 0.0, "HSE06": 0.58}, "last_filled_and_first_empty_levels'_shifts_from_the_wurtzite_phase_eV": {"HSE06": [0.76, -0.71]}}, "zinc blende": {"search": "PET-MAD relaxed 51 starts, of which 51 kept this phase, and r²SCAN+rVV10 refined 2.", "r²SCAN+rVV10": {"a_A": 4.411, "volume_per_cation_site_A3": 21.46, "by_element": {"Al": {"coordination": 4.0, "bond_A": 1.892, "bader_charge_e": 2.49}, "Fe": {"coordination": 4.0, "bond_A": 1.966, "bader_charge_e": 1.52}, "N": {"coordination": 4.0, "bond_A": 1.908, "bader_charge_e": -2.25}}, "moment_muB": 60.0}, "r²SCAN": {"a_A": 4.417}, "gap_eV": {"r²SCAN+rVV10": 0.38, "r²SCAN": 0.4, "HSE06": 1.66}, "last_filled_and_first_empty_levels'_shifts_from_the_wurtzite_phase_eV": {"HSE06": [0.03, -0.35]}}}, "r²SCAN+rVV10_structure_of_the_wurtzite_phase": {"cell_A": [[9.419, 0.0, 0.0], [0.0, 10.876, 0.0], [0.0, 0.0, 10.046]], "fractional_positions": {"Al": "0.9983 0.0023 0.0011; 0.1624 0.2513 0.0018; 0.9996 0.1658 0.2508; 0.1644 0.4151 0.2495; 0.9979 0.0011 0.5008; 0.1631 0.2506 0.4994; 0.9980 0.1664 0.7509; 0.1623 0.4159 0.7520; 0.9990 0.4995 0.9993; 0.9993 0.6667 0.2522; 0.1640 0.9183 0.2514; 0.9992 0.5005 0.5021; 0.1634 0.7510 0.4998; 0.9975 0.6659 0.7492; 0.1627 0.9175 0.7491; 0.3311 0.1682 0.2502; 0.5007 0.4150 0.2499; 0.5026 0.2493 0.4970; 0.3315 0.4978 0.0006; 0.5029 0.7481 0.9990; 0.5006 0.9182 0.2518; 0.5023 0.7510 0.5013; 0.5027 0.9165 0.7484; 0.8346 0.2510 0.9996; 0.6682 0.1658 0.2524; 0.6692 0.9998 0.5000; 0.8340 0.2494 0.5012; 0.6701 0.1651 0.7475; 0.8346 0.4158 0.7501; 0.6689 0.5014 0.9985; 0.8342 0.7500 0.9998; 0.8353 0.9172 0.2517; 0.6686 0.5003 0.5015; 0.8344 0.7507 0.5015; 0.6698 0.6679 0.7505; 0.8345 0.9166 0.7492", "Fe": "0.1636 0.7489 0.9989; 0.3332 0.9979 0.0018; 0.5025 0.2504 0.0016; 0.3329 0.0002 0.4970; 0.3311 0.1676 0.7463; 0.5030 0.4164 0.7486; 0.3337 0.6652 0.2480; 0.3327 0.4981 0.4955; 0.3325 0.6700 0.7480; 0.6690 0.9989 0.0012; 0.8351 0.4156 0.2508; 0.6689 0.6678 0.2511", "N": "0.9996 0.0013 0.1907; 0.1641 0.2495 0.1913; 0.9986 0.1660 0.4401; 0.1587 0.4144 0.4375; 0.9984 0.0020 0.6898; 0.1584 0.2525 0.6880; 0.9988 0.1677 0.9406; 0.1644 0.4165 0.9417; 0.0047 0.5034 0.1882; 0.1602 0.7538 0.1959; 0.9985 0.6655 0.4418; 0.1589 0.9155 0.4399; 0.9991 0.5003 0.6914; 0.1584 0.7531 0.6892; 0.9935 0.6623 0.9376; 0.1587 0.9199 0.9366; 0.3324 0.0007 0.1989; 0.5010 0.2476 0.1983; 0.3318 0.1737 0.4401; 0.5075 0.4149 0.4391; 0.3328 0.9927 0.6941; 0.5072 0.2456 0.6849; 0.3259 0.1713 0.9439; 0.5009 0.4231 0.9447; 0.3326 0.4923 0.1910; 0.5009 0.7572 0.1864; 0.3335 0.6740 0.4461; 0.5069 0.9147 0.4401; 0.3251 0.4958 0.6925; 0.5072 0.7520 0.6894; 0.3383 0.6630 0.9463; 0.5011 0.9104 0.9358; 0.6678 0.0000 0.1971; 0.8335 0.2441 0.1887; 0.6692 0.1656 0.4414; 0.8338 0.4161 0.4468; 0.6688 0.9994 0.6899; 0.8342 0.2502 0.6904; 0.6736 0.1691 0.9351; 0.8337 0.4163 0.9405; 0.6619 0.4973 0.1864; 0.8395 0.7535 0.1889; 0.6681 0.6664 0.4465; 0.8343 0.9161 0.4414; 0.6738 0.5036 0.6902; 0.8342 0.7512 0.6906; 0.6693 0.6670 0.9403; 0.8395 0.9138 0.9384"}}, "notes_on_the_results": {"doubts": ["The search for electronic states lowered the wurtzite phase by 0.91 eV a cell in LDA. The lower energy is used, but the atoms weren't relaxed again in that state.", "In the wurtzite phase our DFT code warned of changed_order and lower_energy_magnetic_state.", "In the layered phase our DFT code warned of lower_energy_magnetic_state.", "The cell's net moment differs between the layered phase and the wurtzite phase, at 55 against 60 μB in r²SCAN+rVV10, 55 against 60 μB in r²SCAN, 36 against 47 μB in PBEsol and 32 against 0 μB in LDA, so the energy between them includes a change of spins.", "In LDA the layered phase and the wurtzite phase ended in unlike magnetic orders, so the energy between them can be far from that within either order.", "In r²SCAN+rVV10 the layered phase has almost no gap, for which these k-points are few.", "In the r²SCAN+rVV10 relaxation's own k-point and electronic state, the layered phase lies at 161.0 meV per formula unit, and not 167.6.", "The search for electronic states lowered the rock salt phase by 0.10 eV a cell in r²SCAN+rVV10, 0.05 eV a cell in r²SCAN, 0.39 eV a cell in PBEsol and 0.09 eV a cell in HSE06. The lower energy is used, but the atoms weren't relaxed again in that state.", "In the rock salt phase our DFT code warned of unconfirmed_state.", "The cell's net moment differs between the rock salt phase and the wurtzite phase, at 44 against 60 μB in r²SCAN+rVV10, 44 against 60 μB in r²SCAN, 16 against 47 μB in PBEsol, 16 against 0 μB in LDA and 58 against 60 μB in HSE06, so the energy between them includes a change of spins.", "In LDA the rock salt phase and the wurtzite phase ended in unlike magnetic orders, so the energy between them can be far from that within either order.", "In r²SCAN+rVV10 the rock salt phase has almost no gap, for which these k-points are few.", "The search for electronic states lowered the zinc blende phase by 2.16 eV a cell in PBEsol and 0.50 eV a cell in LDA. The lower energy is used, but the atoms weren't relaxed again in that state.", "In the zinc blende phase our DFT code warned of changed_order.", "The cell's net moment differs between the zinc blende phase and the wurtzite phase, at 8 against 47 μB in PBEsol and 8 against 0 μB in LDA, so the energy between them includes a change of spins.", "In PBEsol the zinc blende phase and the wurtzite phase ended in unlike magnetic orders, so the energy between them can be far from that within either order."]}, "run_times": ["one phase's search with PET-MAD, and its r²SCAN+rVV10 relaxations in our DFT code, 6 runs (96 atoms): 174 to 398 s each on 8 vCPUs (AMD EPYC 9755, Intel Xeon).", "one route's r²SCAN+rVV10 relaxations and elastic bands in our DFT code, with starts and steps from PET-MAD (96 atoms): 2,363 s on 8 vCPUs (AMD EPYC 9755).", "r²SCAN+rVV10 single points in our DFT code, with a search for lower electronic states and Bader charges (96 atoms): 2,325 s on 8 vCPUs (AMD EPYC 9755).", "the phases, bands and saddle relaxed again in r²SCAN, in our DFT code, with steps from PET-MAD (96 atoms): 892 s on 8 vCPUs (AMD EPYC 9755).", "r²SCAN single points in our DFT code, with a search for lower electronic states (96 atoms): 2,337 s on 8 vCPUs (AMD EPYC 9755).", "the phases, bands and saddle relaxed again in PBEsol, in our DFT code, with steps from PET-MAD (96 atoms): 9,425 s on 8 vCPUs (AMD EPYC).", "PBEsol single points in our DFT code, with a search for lower electronic states (96 atoms): 1,433 s on 8 vCPUs (AMD EPYC).", "the phases, bands and saddle relaxed again in LDA, in our DFT code, with steps from PET-MAD (96 atoms): 12,291 s on 8 vCPUs (AMD EPYC 9755).", "LDA single points in our DFT code, with a search for lower electronic states (96 atoms): 776 s on 8 vCPUs (AMD EPYC).", "HSE06 single points in our DFT code, with a search for lower electronic states (96 atoms): 141 s on one H100."]}